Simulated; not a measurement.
{"formula": "NiRh3Ga2", "space_group": "P4/mmm", "property": "orbital make-up of the electronic states", "method": {"name": "r²SCAN, with Löwdin's projections of the states", "program": "our DFT code", "known_error": "In our tests on 61 crystals, our DFT code and VASP agreed within 0.05 eV on a centre and 1 point on a share nine times in ten, but another choice of orbitals often changes a share by 10 to 60% of itself, and typically moves a centre by 0.1 eV, or by 0.3 for an early metal's d and 0.7 for a metal's p."}, "notes": ["Our DFT code projects the states on free atoms' orbitals, made orthogonal by Löwdin's method, and our own script averages over energy, so counts and shares are approximate.", "A shell's centre is the mean energy of the middle 80% of its filled states, over all its element's atoms, and its marks are the means around their 10% and 90% points. Its count includes its share of the bonds, so a formally empty shell has one too.", "Energies are from the Fermi level, and states are counted down to −12 eV, or −17 for Ga 4s and Ga 4p. A shell may have gaps between its marks, so its centre is a mean and needn't be a level. Weight in a distant band can pull a mark far out, and the centre too.", "Densities of states are of both spins, and are converged to about 5%, except beside narrow peaks and in dips. Those at the Fermi level are averaged over about 0.1 eV, so beside a steep edge they take in its tail.", "The rest of the states lies in shells that aren't named, such as most elements' outer s, or in no orbital, as between the atoms. Most metals' empty p shells aren't projected on, so their neighbours' counts and shares take in part of that weight.", "The remaining notes are on the crystal's structure and ground state.", "r²SCAN can give a metal moments that are too large, or that the real one lacks, and can choose the wrong order."], "structure": {"cell": {"a": 2.989, "c": 8.843}, "sites": [["Ni", "1a", 0, 0, 0], ["Rh", "1d", 0.5, 0.5, 0.5], ["Rh", "2h", 0.5, 0.5, 0.1645], ["Ga", "2g", 0, 0, 0.3263]], "relaxed_in": "r²SCAN", "starting_structure": "a calculated one from the Alexandria database"}, "values": {"filled_shells": {"Ni 3d": {"electrons_per_atom": 8.6, "centre_eV": -2.27, "lower_mark_eV": -4.3, "upper_mark_eV": -0.7}, "Rh 4d": {"electrons_per_atom": 8.4, "centre_eV": -2.89, "lower_mark_eV": -5.2, "upper_mark_eV": -1.0}, "Ga 4s": {"electrons_per_atom": 1.0, "centre_eV": -7.9, "lower_mark_eV": -10.0, "upper_mark_eV": -4.1}, "Ga 4p": {"electrons_per_atom": 2.1, "centre_eV": -4.54, "lower_mark_eV": -8.3, "upper_mark_eV": -1.5}}, "states_at_the_fermi_level_per_eV_per_atom": 0.43, "mean_states_per_eV_per_atom_in_ranges_from_the_fermi_level": {"−1.5 to 0 eV": 0.94, "−0.3 to 0 eV": 0.39, "0 to 0.3 eV": 0.59, "0 to 1.5 eV": 0.49}, "shares_at_the_fermi_level_percent": {"Rh 4d": 52, "Ni 3d": 37, "Ga 4p": 6, "Ga 4s": 1, "the rest": 4}, "states_at_the_fermi_level_per_eV_per_atom_of_its_element": {"Ni 3d": 0.95, "Rh 4d": 0.44, "Ga 4s": 0.011, "Ga 4p": 0.08}}, "ground_state": {"method": "r²SCAN", "program": "our DFT code", "energy_above_hull_meV_per_atom": 52, "magnetic_order": "ferromagnetic"}, "notes_on_the_results": {"notes": ["Within 1.5 eV of the Fermi level the density of states, per eV and atom and averaged over about 0.1 eV, is highest (1.56) at −1.25 eV. Within 1.5 eV of the Fermi level it is lowest (0.37) at +0.70 eV.", "The remaining notes are on the crystal's structure and ground state.", "The crystal lies 52 meV per atom above another structure of this formula, one built by analogy with a form of TmRh₃Ga₂, in space group P-3m1."]}, "run_times": {"this_property": ["Our DFT code, r²SCAN single point with density of states (6 atoms, 576 k-points, 3,872-point k-mesh for the density of states, spin-polarised): 24 s on 16 vCPUs (AMD EPYC)."]}}